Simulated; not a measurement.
{"formula": "Ca3Cu6Zn2", "space_group": "Im-3m", "property": "plasma frequency and Fermi velocity", "method": {"name": "r²SCAN", "program": "The DFT code and BoltzTraP2 26.3.1", "known_error": "In our tests on 28 metals, its plasma frequencies missed the measured ones by 13% in the median and were mostly too high, most of all in the magnets Fe and FeSn, at 1.7 and 2.6 times the measured."}, "notes": ["BoltzTraP2 interpolated the bands from 946 irreducible k-points. The sums over the Fermi surface are at 300 K, without spin–orbit coupling. The plasma frequency is Drude's, unscreened. All electrons are taken to have one mean free path λ, which isn't calculated. Correlations that make electrons heavier are left out."], "values": {"plasma_frequency_eV": 4.29, "rms_fermi_velocity_1e5_m_per_s": 5.05, "resistivity_times_mean_free_path_1e-16_ohm_m2": 14.4}, "structure": {"cell": {"a": 9.147}, "sites": [["Ca", "12e", 0.2891, 0, 0], ["Cu", "24h", 0, 0.3301, 0.3301], ["Zn", "8c", 0.25, 0.25, 0.25]], "relaxed_in": "r²SCAN", "starting_structure": "a calculated one from the Alexandria database"}, "ground_state": {"method": "r²SCAN", "program": "dft", "energy_above_hull_meV_per_atom": 34, "magnetic_order": "none"}, "notes_on_the_results": {"notes": ["On their own k-mesh, these sums have 0.48 states per eV and atom at the Fermi level."]}, "run_times": {"this_property": ["r²SCAN single point with band energies, 12 runs (22 atoms, 5×5×5 k-mesh): from 12 s (bands at 70 k-points) to 1.9 min (bands at 473 k-points) on 16 vCPUs, summing to 12 min.", "BoltzTraP2, band interpolation and Boltzmann transport, 6 runs (22 atoms): from 3 s (7 bands, 16 irreducible k-points) to 18 s (8 bands, 946 irreducible k-points) on 4 vCPUs (AMD EPYC), summing to 42 s.", "Together these used 3.2 vCPU-hours."]}}